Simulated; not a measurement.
{"material": "amorphous SiO₂/largely crystalline HfO₂ with an oxide layer of 75% Ac and 25% Ce", "family": "dipole layers between amorphous silica and largely crystalline hafnia", "design": {"dopant": "Ac", "codopant": "Ce", "share": 25}, "added_cations_1e14_per_cm2": {"Ac": 5.44, "Ce": 1.81}, "method": "Learned potentials made this structure. NEP89 quenched the two films, and PET-MAD relaxed them, and then, with every mass set to 25 u, melted the middle of the stack at 5000 K, held it at 3200 K for 4.5 ps, cooled it to 1400 K in 9 ps and then to 100 K, and relaxed it. r²SCAN at 500 eV (PAW, Γ point, dipole correction) then relaxed it for up to 12 steps, towards 0.12 eV/Å. Atoms tagged 0 stayed where the potentials put them, and those tagged 2 moved as one body. The undoped stacks' and crystalline oxides' values were calculated beforehand in the DFT code, with the same PAW files. A threshold shift is the vacuum step of a blank, which is the same stack with a layer of HfO₂, less this stack's.", "check_against_measurements": "This method missed its check: for six elements, differences between mean shifts were 0.32 V off, where 0.25 was allowed and predicting no change gives 0.44. That supports a large change's direction, and not its size. The other quantities are unchecked. No measured shift was compared for Ac. No measured shift was compared for Ce.", "limits": "There is no silicon channel, gate metal or fixed charge, and the layer was put at the interface by hand. The potentials have no explicit long-range electrostatics. PET-MAD's energies favour large dipoles more than r²SCAN's do, so it probably exaggerates differences between layers. The slab's free faces can set its gap. The melt's height is fixed by an assumed volume for each oxide, which the added thickness mostly repeats.", "note": "This is one small glass. Its step scatters from glass to glass by 0.6 to 1.2 V, depending on the layer, so only the mean of many is a prediction. A state's shares are as the DFT code divides it among the atoms, and another division would give other shares.", "zero_of_the_shifts": "The blank only adds HfO₂ to HfO₂, which should shift nothing, yet its vacuum step lies 0.26 ± 0.05 V from that of the stack with no layer, for an unknown cause. So the zero of these shifts is unsure by about that much, and those from the blank were mostly more negative than the measured ones.", "threshold_shift_of_all_cells_V": {"mean": -0.518, "standard_error": 0.067, "cells": 126, "mean_from_the_stack_with_no_layer": -0.249}, "r2SCAN": {"vacuum_step_hafnia_less_silica_eV": -0.787, "slab_gap_eV": 1.455, "highest_filled_state_shares": {"Si": 0.0, "O": 0.95, "Hf": 0.05, "Ac": 0.0, "Ce": 0.0}, "lowest_empty_state_shares": {"Si": 0.0, "O": 0.04, "Hf": 0.0, "Ac": 0.0, "Ce": 0.95}, "threshold_shift_V": -0.631, "largest_force_left_eV_per_angstrom": 0.102, "dopants": {"Ac": {"effective_coordination_number": 6.05, "oxygen_bond_angstrom": 2.546, "share_of_its_oxygens_on_Si": 0.54, "share_of_its_oxygens_on_Hf": 0.54}, "Ce": {"effective_coordination_number": 6.43, "oxygen_bond_angstrom": 2.349, "share_of_its_oxygens_on_Si": 0.13, "share_of_its_oxygens_on_Hf": 1.0}}, "Si_O_Si_bridges": 41, "oxygens_on_one_Si": 14, "O_O_bonds": 0}, "structure_from_the_learned_potentials": {"cell_angstrom": [10.5, 10.5, 30.0], "elements": "Si O O Si Si Si Si O O Si Si O Si O O O O O O Si O O Si O O O O Si O Si O Si O O O O O O Si O O O Si O Si O Si Si O Si O Si Si O O Si O O O O O O O Si O Si O O O O O O O O O Hf Hf Hf O O O Hf O Hf O Hf O Hf Hf Hf O O O Hf O O Hf Hf O O Hf Hf O O O Hf O O Hf O O Hf O O O O O Hf Hf O O Hf O O Hf O O Hf Hf O O O O O O O O O O O Hf O O O O O O O Ac O Ac O O O O Ac Ac Ce O Ac Ce O Ac O O", "tags": "000110000011010101110110011001011111011101001111100011011110010010101010121212222212222122112112112121211122111211212122112212222111211211211122111111111111111111111", "positions_angstrom": [[0.76, 0.581, 5.984], [4.452, 4.374, 8.15], [8.65, 3.185, 6.873], [1.914, 5.846, 14.071], [10.115, 5.504, 10.185], [4.683, 7.5, 6.683], [5.706, 1.906, 6.076], [0.191, 9.733, 6.691], [2.17, 0.05, 5.332], [8.631, 1.666, 6.284], [5.741, 10.149, 11.343], [4.785, 7.681, 10.445], [9.533, 9.768, 7.833], [4.048, 3.784, 15.465], [4.379, 6.017, 6.071], [0.862, 4.721, 10.894], [1.183, 1.844, 6.909], [0.721, 1.278, 13.763], [9.056, 5.993, 11.268], [7.102, 5.118, 12.977], [5.341, 3.475, 5.812], [5.486, 10.261, 9.713], [6.323, 7.348, 10.736], [3.704, 10.429, 7.587], [3.813, 7.754, 8.039], [0.272, 8.83, 14.499], [0.183, 6.973, 9.539], [9.352, 4.511, 7.477], [2.787, 3.875, 6.173], [2.409, 5.023, 11.193], [4.206, 8.718, 5.693], [5.604, 3.635, 15.148], [10.304, 9.648, 9.269], [6.436, 1.047, 11.847], [5.906, 4.882, 14.09], [7.389, 3.609, 12.387], [7.197, 1.58, 5.534], [4.489, 9.787, 12.25], [3.582, 3.38, 9.203], [3.533, 3.965, 10.705], [8.646, 0.603, 7.526], [1.575, 4.944, 15.411], [1.56, 3.396, 7.121], [2.054, 3.38, 8.666], [3.422, 7.596, 9.586], [2.61, 5.081, 12.8], [0.692, 8.48, 10.0], [0.252, 9.742, 15.806], [2.293, 8.748, 9.745], [7.62, 7.162, 7.832], [9.89, 1.242, 5.291], [4.726, 0.668, 8.617], [7.055, 2.087, 12.941], [2.998, 6.991, 14.517], [8.622, 8.436, 7.829], [9.733, 1.508, 14.295], [7.106, 6.955, 9.383], [3.962, 1.828, 9.466], [2.864, 8.105, 17.73], [9.582, 4.357, 9.073], [0.354, 4.46, 6.842], [8.459, 1.313, 13.313], [4.675, 0.869, 5.357], [4.265, 4.461, 6.526], [9.542, 2.921, 15.083], [3.661, 10.243, 5.961], [2.741, 6.319, 10.282], [8.454, 5.859, 7.248], [0.579, 8.714, 11.594], [5.608, 1.663, 7.694], [6.424, 6.229, 11.925], [6.298, 7.531, 6.945], [0.407, 6.343, 17.975], [6.519, 1.598, 24.707], [2.318, 1.577, 20.789], [5.08, 1.597, 23.181], [3.51, 10.423, 20.544], [10.336, 5.093, 23.177], [6.193, 10.346, 22.894], [8.963, 5.091, 24.645], [3.667, 6.853, 22.702], [10.331, 1.597, 23.178], [1.904, 3.559, 19.293], [5.078, 8.598, 23.187], [3.665, 10.35, 22.699], [7.666, 10.346, 24.279], [8.925, 3.337, 22.694], [3.794, 6.886, 20.659], [7.669, 6.845, 24.279], [7.669, 3.342, 24.277], [1.733, 10.332, 16.051], [7.137, 4.148, 19.5], [3.707, 8.602, 24.659], [6.758, 5.344, 17.91], [8.136, 5.964, 13.887], [8.919, 6.847, 22.694], [0.888, 1.639, 19.302], [8.893, 10.424, 20.537], [1.267, 8.598, 24.706], [4.786, 10.159, 18.946], [2.416, 6.847, 24.284], [3.58, 3.288, 20.571], [6.202, 3.345, 22.886], [9.753, 3.226, 19.025], [8.611, 4.7, 17.125], [0.509, 4.986, 19.412], [0.952, 3.345, 22.886], [6.524, 5.093, 24.707], [8.503, 3.251, 20.641], [6.831, 8.806, 11.428], [9.566, 0.388, 15.573], [2.418, 3.345, 24.28], [10.155, 8.783, 20.901], [10.095, 0.114, 18.951], [0.945, 6.847, 22.893], [2.531, 8.632, 20.66], [0.943, 10.348, 22.893], [6.026, 8.419, 18.996], [2.414, 10.348, 24.283], [8.959, 8.597, 24.649], [9.946, 4.937, 21.022], [9.092, 2.732, 17.042], [3.709, 1.598, 24.655], [3.674, 3.344, 22.698], [8.018, 9.644, 16.996], [6.194, 6.848, 22.895], [1.272, 5.094, 24.706], [10.33, 8.598, 23.179], [5.085, 5.094, 23.182], [10.048, 8.863, 17.005], [5.105, 8.561, 20.949], [4.51, 5.041, 21.135], [8.915, 10.348, 22.692], [0.564, 2.219, 17.263], [4.828, 1.676, 20.854], [6.519, 8.596, 24.709], [10.088, 1.635, 21.031], [2.154, 6.118, 19.84], [1.266, 1.6, 24.708], [5.093, 6.602, 19.066], [3.643, 9.905, 17.066], [5.967, 9.141, 17.049], [3.712, 5.096, 24.651], [8.959, 1.592, 24.652], [7.709, 9.481, 19.142], [4.101, 1.368, 16.989], [6.076, 2.311, 14.235], [6.413, 3.558, 16.583], [5.68, 7.681, 14.868], [4.517, 3.565, 18.778], [3.223, 5.762, 17.235], [7.539, 7.167, 18.015], [5.424, 6.105, 16.527], [4.065, 9.418, 15.171], [7.756, 1.179, 17.258], [9.187, 7.891, 12.705], [9.683, 6.435, 15.899], [0.958, 8.526, 19.148], [0.492, 6.452, 13.641], [2.184, 2.375, 15.537], [5.765, 1.906, 18.453], [7.928, 8.549, 15.286], [2.448, 9.198, 13.358], [7.576, 1.524, 20.253], [2.209, 0.034, 18.811]]}, "structure_after_r2SCAN": {"cell_angstrom": [10.5, 10.5, 30.0], "elements": "Si O O Si Si Si Si O O Si Si O Si O O O O O O Si O O Si O O O O Si O Si O Si O O O O O O Si O O O Si O Si O Si Si O Si O Si Si O O Si O O O O O O O Si O Si O O O O O O O O O Hf Hf Hf O O O Hf O Hf O Hf O Hf Hf Hf O O O Hf O O Hf Hf O O Hf Hf O O O Hf O O Hf O O Hf O O O O O Hf Hf O O Hf O O Hf O O Hf Hf O O O O O O O O O O O Hf O O O O O O O Ac O Ac O O O O Ac Ac Ce O Ac Ce O Ac O O", "tags": "000110000011010101110110011001011111011101001111100011011110010010101010121212222212222122112112112121211122111211212122112212222111211211211122111111111111111111111", "positions_angstrom": [[0.76, 0.581, 5.984], [4.452, 4.374, 8.15], [8.65, 3.185, 6.873], [1.879, 5.969, 13.99], [10.102, 5.517, 10.176], [4.683, 7.5, 6.683], [5.706, 1.906, 6.076], [0.191, 9.733, 6.691], [2.17, 0.05, 5.332], [8.631, 1.666, 6.284], [5.758, 10.167, 11.304], [4.779, 7.705, 10.425], [9.533, 9.768, 7.833], [4.017, 3.816, 15.372], [4.379, 6.017, 6.071], [0.848, 4.73, 10.879], [1.183, 1.844, 6.909], [0.67, 1.303, 13.622], [9.01, 6.014, 11.208], [7.087, 5.156, 12.915], [5.341, 3.475, 5.812], [5.482, 10.242, 9.677], [6.316, 7.38, 10.695], [3.704, 10.429, 7.587], [3.813, 7.754, 8.039], [0.199, 8.898, 14.448], [0.191, 6.973, 9.506], [9.352, 4.511, 7.477], [2.787, 3.875, 6.173], [2.392, 5.03, 11.186], [4.206, 8.718, 5.693], [5.571, 3.67, 15.046], [10.315, 9.658, 9.249], [6.409, 1.102, 11.74], [5.876, 4.909, 13.998], [7.355, 3.664, 12.278], [7.197, 1.58, 5.534], [4.557, 9.768, 12.256], [3.58, 3.382, 9.209], [3.514, 3.959, 10.711], [8.646, 0.603, 7.526], [1.538, 5.092, 15.356], [1.56, 3.396, 7.121], [2.054, 3.38, 8.666], [3.415, 7.599, 9.583], [2.577, 5.092, 12.788], [0.688, 8.477, 9.979], [0.157, 9.849, 15.727], [2.29, 8.751, 9.737], [7.62, 7.162, 7.832], [9.89, 1.242, 5.291], [4.726, 0.668, 8.617], [7.024, 2.149, 12.83], [2.964, 7.123, 14.379], [8.622, 8.436, 7.829], [9.69, 1.584, 14.167], [7.084, 6.94, 9.354], [3.963, 1.828, 9.466], [2.737, 8.231, 17.674], [9.582, 4.357, 9.073], [0.354, 4.46, 6.842], [8.432, 1.383, 13.179], [4.675, 0.869, 5.357], [4.265, 4.461, 6.526], [9.531, 3.001, 14.95], [3.661, 10.243, 5.961], [2.741, 6.309, 10.252], [8.454, 5.859, 7.248], [0.552, 8.742, 11.557], [5.608, 1.663, 7.694], [6.406, 6.292, 11.895], [6.298, 7.531, 6.945], [0.253, 6.545, 17.94], [6.335, 1.737, 24.57], [2.179, 1.721, 20.67], [4.897, 1.736, 23.044], [3.372, 10.553, 20.411], [10.153, 5.231, 23.04], [6.01, 10.485, 22.757], [8.78, 5.23, 24.508], [3.484, 6.991, 22.565], [10.147, 1.735, 23.041], [1.779, 3.709, 19.164], [4.895, 8.737, 23.05], [3.482, 10.489, 22.562], [7.483, 10.484, 24.142], [8.742, 3.476, 22.557], [3.646, 7.023, 20.52], [7.485, 6.984, 24.142], [7.486, 3.481, 24.14], [1.627, 10.448, 15.997], [7.02, 4.257, 19.343], [3.524, 8.741, 24.522], [6.711, 5.479, 17.75], [8.118, 5.985, 13.826], [8.735, 6.986, 22.557], [0.763, 1.777, 19.174], [8.768, 10.551, 20.389], [1.083, 8.736, 24.569], [4.686, 10.29, 18.848], [2.233, 6.986, 24.146], [3.451, 3.42, 20.429], [6.018, 3.484, 22.749], [9.622, 3.342, 18.889], [8.551, 4.828, 16.994], [0.36, 5.117, 19.289], [0.769, 3.483, 22.749], [6.341, 5.232, 24.57], [8.366, 3.372, 20.495], [6.861, 8.843, 11.335], [9.482, 0.488, 15.449], [2.234, 3.483, 24.143], [10.005, 8.913, 20.775], [9.994, 0.236, 18.84], [0.762, 6.985, 22.756], [2.384, 8.769, 20.55], [0.76, 10.487, 22.756], [5.915, 8.539, 18.886], [2.23, 10.487, 24.146], [8.776, 8.736, 24.512], [9.793, 5.063, 20.893], [8.978, 2.845, 16.888], [3.526, 1.736, 24.518], [3.491, 3.482, 22.561], [7.885, 9.709, 16.856], [6.01, 6.986, 22.758], [1.089, 5.233, 24.569], [10.147, 8.736, 23.042], [4.902, 5.233, 23.045], [9.937, 8.994, 16.929], [4.948, 8.699, 20.833], [4.36, 5.176, 21.003], [8.732, 10.486, 22.555], [0.459, 2.344, 17.15], [4.685, 1.811, 20.733], [6.336, 8.735, 24.572], [9.936, 1.778, 20.904], [1.988, 6.245, 19.774], [1.083, 1.739, 24.571], [4.963, 6.736, 18.942], [3.545, 10.012, 16.964], [5.835, 9.253, 16.945], [3.529, 5.234, 24.514], [8.776, 1.73, 24.515], [7.589, 9.603, 19.031], [4.052, 1.472, 16.906], [6.061, 2.344, 14.138], [6.401, 3.6, 16.47], [5.543, 7.797, 14.681], [4.406, 3.668, 18.647], [3.176, 5.808, 17.156], [7.444, 7.314, 17.898], [5.371, 6.168, 16.39], [3.957, 9.57, 15.085], [7.66, 1.266, 17.155], [9.11, 7.959, 12.649], [9.652, 6.578, 15.773], [0.845, 8.641, 19.004], [0.456, 6.526, 13.528], [2.061, 2.524, 15.385], [5.673, 2.001, 18.324], [7.829, 8.656, 15.153], [2.331, 9.449, 13.274], [7.433, 1.652, 20.099], [2.101, 0.172, 18.709]]}, "run_times": ["melt and quench of 2 cells with the learned potential PET-MAD, 64 runs (165 atoms): 2,107 to 7,137 s each on 4 vCPUs (AMD EPYC, Intel Xeon).", "r²SCAN relaxation, 128 runs (165 atoms): 450 to 18,720 s each on 16 vCPUs (AMD EPYC, Intel Xeon).", "HSE06 single point, 4 runs (165 atoms): 809 to 3,202 s each on 16 vCPUs (AMD EPYC, Intel Xeon)."]}